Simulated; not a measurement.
{"material": "amorphous SiO₂/largely crystalline HfO₂ with an oxide layer of 50% V and 50% Zr", "family": "dipole layers between amorphous silica and largely crystalline hafnia", "design": {"dopant": "V", "codopant": "Zr", "share": 50}, "added_cations_1e14_per_cm2": {"V": 3.63, "Zr": 3.63}, "method": "Learned potentials made this structure. NEP89 quenched the two films, and PET-MAD relaxed them, and then, with every mass set to 25 u, melted the middle of the stack at 5000 K, held it at 3200 K for 4.5 ps, cooled it to 1400 K in 9 ps and then to 100 K, and relaxed it. r²SCAN at 500 eV (PAW, Γ point, dipole correction) then relaxed it for up to 12 steps, towards 0.12 eV/Å. Atoms tagged 0 stayed where the potentials put them, and those tagged 2 moved as one body. The undoped stacks' and crystalline oxides' values were calculated beforehand in the DFT code, with the same PAW files. A threshold shift is the vacuum step of a blank, which is the same stack with a layer of HfO₂, less this stack's.", "check_against_measurements": "This method missed its check: for six elements, differences between mean shifts were 0.32 V off, where 0.25 was allowed and predicting no change gives 0.44. That supports a large change's direction, and not its size. The other quantities are unchecked. No measured shift was compared for V. No measured shift was compared for Zr.", "limits": "There is no silicon channel, gate metal or fixed charge, and the layer was put at the interface by hand. The potentials have no explicit long-range electrostatics. PET-MAD's energies favour large dipoles more than r²SCAN's do, so it probably exaggerates differences between layers. The slab's free faces can set its gap. The melt's height is fixed by an assumed volume for each oxide, which the added thickness mostly repeats.", "note": "This is one small glass. Its step scatters from glass to glass by 0.6 to 1.2 V, depending on the layer, so only the mean of many is a prediction. A state's shares are as the DFT code divides it among the atoms, and another division would give other shares.", "zero_of_the_shifts": "The blank only adds HfO₂ to HfO₂, which should shift nothing, yet its vacuum step lies 0.26 ± 0.05 V from that of the stack with no layer, for an unknown cause. So the zero of these shifts is unsure by about that much, and those from the blank were mostly more negative than the measured ones. This layer's mean shift is negative from the blank and positive from the stack with no layer, so the calculation doesn't show which way it moves a threshold.", "threshold_shift_of_all_cells_V": {"mean": -0.211, "standard_error": 0.069, "cells": 127, "mean_from_the_stack_with_no_layer": 0.052}, "r2SCAN": {"vacuum_step_hafnia_less_silica_eV": -1.853, "slab_gap_eV": 3.071, "highest_filled_state_shares": {"O": 0.95, "Si": 0.0, "Hf": 0.05, "Zr": 0.0, "V": 0.0}, "lowest_empty_state_shares": {"O": 0.27, "Si": 0.01, "Hf": 0.01, "Zr": 0.05, "V": 0.66}, "threshold_shift_V": 0.877, "largest_force_left_eV_per_angstrom": 0.089, "dopants": {"V": {"effective_coordination_number": 3.69, "oxygen_bond_angstrom": 1.702, "share_of_its_oxygens_on_Si": 0.25, "share_of_its_oxygens_on_Hf": 0.31}, "Zr": {"effective_coordination_number": 4.91, "oxygen_bond_angstrom": 2.05, "share_of_its_oxygens_on_Si": 0.11, "share_of_its_oxygens_on_Hf": 0.56}}, "Si_O_Si_bridges": 45, "oxygens_on_one_Si": 6, "O_O_bonds": 0}, "structure_from_the_learned_potentials": {"cell_angstrom": [10.5, 10.5, 30.0], "elements": "O O O O O O Si O Si Si Si O O O O O Si Si Si O O O O O O Si Si Si O O O Si O O O O Si O O O O Si O O O O Si Si O O Si Si O O Si O O O O O Si Si Si Si O O O Si O O O Si O O Hf O O Hf O Hf O O O Hf O Hf O O O O Hf O Hf Hf Hf Hf O O O O O O Hf O O O Hf O Hf O O O O Hf O O Hf Hf O O O Hf O O Hf O Hf O O O Hf Hf O O O Hf Hf O O O O Hf O O Zr O O V Zr V Zr O O O O O Zr O O O O V V O O O O O O O", "tags": "10111001101101000101001001100010000101111001000010001111001111100101010121112212222122111221211121121122211112112222121221122112211122122111222111111111111111111111111111", "positions_angstrom": [[7.866, 2.682, 9.937], [5.072, 6.774, 6.663], [4.423, 7.15, 9.97], [8.07, 4.364, 11.965], [0.736, 8.074, 12.291], [7.881, 7.636, 6.326], [1.552, 8.604, 6.668], [6.295, 8.448, 11.071], [3.209, 6.027, 9.895], [4.148, 9.952, 6.501], [8.299, 0.227, 11.897], [1.585, 6.372, 9.816], [2.979, 3.093, 6.57], [3.84, 1.675, 12.872], [3.766, 5.393, 8.393], [9.77, 1.144, 8.758], [4.413, 2.364, 6.802], [5.938, 9.016, 12.526], [8.202, 1.289, 9.162], [3.32, 5.337, 11.388], [1.189, 4.68, 8.152], [5.832, 3.13, 6.494], [1.931, 10.408, 12.32], [2.469, 7.542, 7.533], [9.342, 5.638, 5.605], [10.235, 6.956, 12.899], [3.476, 0.329, 12.067], [9.357, 4.074, 6.052], [6.7, 7.83, 8.518], [0.802, 9.751, 7.532], [8.835, 6.9, 12.057], [0.252, 5.694, 9.013], [4.373, 0.968, 5.954], [9.897, 6.681, 8.013], [2.63, 5.498, 6.07], [6.984, 6.06, 10.33], [3.447, 0.871, 8.955], [8.468, 1.771, 12.331], [0.678, 9.796, 10.101], [6.086, 2.504, 11.865], [10.078, 5.21, 16.998], [7.42, 2.819, 6.774], [1.883, 1.278, 8.772], [3.413, 6.107, 14.174], [0.444, 3.66, 5.964], [4.423, 2.023, 8.39], [1.805, 4.212, 6.695], [0.62, 0.262, 8.771], [7.11, 10.102, 12.785], [3.784, 10.035, 8.094], [9.432, 7.019, 6.472], [6.34, 7.835, 6.94], [4.455, 9.646, 12.576], [9.628, 5.276, 10.085], [6.049, 7.344, 9.942], [4.807, 4.206, 13.22], [8.34, 2.939, 5.366], [7.462, 1.465, 7.707], [6.007, 7.885, 13.688], [3.748, 0.566, 10.495], [5.125, 2.619, 13.164], [8.38, 5.678, 11.064], [3.42, 4.979, 12.987], [3.541, 6.37, 7.118], [8.438, 3.956, 7.45], [7.918, 0.133, 10.278], [2.795, 9.296, 5.796], [7.617, 2.882, 11.528], [5.598, 9.187, 6.376], [9.717, 10.068, 12.249], [0.24, 7.899, 5.929], [0.664, 9.6, 11.714], [7.774, 3.145, 22.616], [2.373, 4.449, 16.618], [2.28, 6.642, 20.475], [7.187, 6.531, 15.73], [7.774, 10.146, 22.617], [3.936, 1.391, 23.114], [0.393, 5.508, 12.66], [1.27, 6.64, 24.209], [7.818, 1.393, 24.574], [10.302, 6.642, 22.815], [10.301, 3.142, 22.817], [7.497, 3.134, 20.417], [2.565, 4.891, 24.585], [1.27, 3.14, 24.209], [1.606, 7.031, 16.252], [3.665, 1.426, 20.904], [8.891, 1.384, 20.888], [7.817, 4.892, 24.572], [6.525, 3.14, 24.203], [3.667, 8.346, 20.917], [9.188, 4.891, 23.101], [2.205, 3.141, 20.579], [4.926, 4.973, 19.21], [7.456, 10.048, 20.54], [0.124, 1.39, 24.629], [0.866, 6.671, 18.986], [4.892, 4.871, 16.994], [5.378, 1.39, 24.634], [6.371, 1.308, 20.37], [6.219, 1.268, 17.337], [1.271, 10.14, 24.209], [0.124, 4.892, 24.631], [2.524, 6.644, 22.627], [6.306, 8.374, 20.854], [10.12, 5.004, 19.266], [8.894, 4.867, 20.965], [4.788, 1.478, 19.009], [10.3, 10.14, 22.818], [6.376, 4.844, 20.724], [1.114, 1.424, 20.7], [5.048, 10.14, 22.822], [6.524, 6.639, 24.202], [2.565, 1.394, 24.586], [5.377, 8.389, 24.634], [4.928, 8.319, 19.278], [9.188, 1.391, 23.102], [3.489, 3.218, 19.049], [2.523, 3.145, 22.626], [7.775, 6.644, 22.616], [7.472, 6.612, 20.544], [3.666, 4.968, 20.925], [2.565, 8.393, 24.583], [3.937, 8.39, 23.112], [8.909, 8.43, 20.962], [10.215, 8.359, 19.313], [5.378, 4.89, 24.634], [7.817, 8.392, 24.571], [1.172, 8.407, 20.767], [2.295, 10.164, 20.47], [10.137, 1.339, 19.215], [0.123, 8.389, 24.631], [5.049, 3.14, 22.822], [4.831, 7.75, 16.406], [6.525, 10.139, 24.204], [9.188, 8.39, 23.101], [3.775, 10.143, 19.01], [3.567, 6.672, 18.831], [8.874, 6.643, 19.137], [5.049, 6.64, 22.82], [3.936, 4.89, 23.113], [2.523, 10.146, 22.627], [6.398, 9.635, 18.702], [3.516, 6.191, 16.16], [6.092, 6.65, 19.002], [0.948, 3.082, 18.719], [6.336, 7.832, 15.428], [7.679, 10.473, 17.277], [10.444, 6.84, 16.226], [5.862, 3.099, 16.419], [5.738, 2.3, 14.611], [9.271, 1.305, 17.196], [0.394, 2.896, 11.784], [8.829, 10.083, 19.006], [2.289, 3.884, 13.434], [9.64, 3.195, 16.358], [1.185, 2.128, 16.396], [10.106, 3.33, 14.451], [9.982, 7.091, 14.53], [7.752, 3.525, 16.213], [2.337, 2.916, 17.274], [0.582, 3.804, 13.067], [8.943, 3.242, 18.976], [3.864, 2.066, 17.015], [6.046, 3.282, 18.801], [9.867, 8.111, 17.145], [0.838, 10.143, 18.968], [7.306, 9.236, 15.807], [1.1, 4.861, 20.694]]}, "structure_after_r2SCAN": {"cell_angstrom": [10.5, 10.5, 30.0], "elements": "O O O O O O Si O Si Si Si O O O O O Si Si Si O O O O O O Si Si Si O O O Si O O O O Si O O O O Si O O O O Si Si O O Si Si O O Si O O O O O Si Si Si Si O O O Si O O O Si O O Hf O O Hf O Hf O O O Hf O Hf O O O O Hf O Hf Hf Hf Hf O O O O O O Hf O O O Hf O Hf O O O O Hf O O Hf Hf O O O Hf O O Hf O Hf O O O Hf Hf O O O Hf Hf O O O O Hf O O Zr O O V Zr V Zr O O O O O Zr O O O O V V O O O O O O O", "tags": "10111001101101000101001001100010000101111001000010001111001111100101010121112212222122111221211121121122211112112222121221122112211122122111222111111111111111111111111111", "positions_angstrom": [[7.915, 2.706, 9.893], [5.072, 6.774, 6.663], [4.383, 7.204, 9.927], [8.03, 4.385, 11.92], [0.754, 8.087, 12.172], [7.881, 7.636, 6.326], [1.552, 8.604, 6.668], [6.263, 8.493, 11.011], [3.217, 6.032, 9.87], [4.148, 9.952, 6.501], [8.283, 0.245, 11.883], [1.588, 6.354, 9.827], [2.979, 3.093, 6.57], [3.824, 1.693, 12.815], [3.766, 5.393, 8.393], [9.77, 1.144, 8.758], [4.413, 2.364, 6.802], [5.916, 9.035, 12.471], [8.202, 1.289, 9.162], [3.442, 5.287, 11.315], [1.189, 4.68, 8.152], [5.832, 3.13, 6.494], [1.908, 10.433, 12.329], [2.469, 7.542, 7.533], [9.342, 5.638, 5.605], [10.252, 6.945, 12.701], [3.452, 0.326, 12.052], [9.357, 4.074, 6.052], [6.7, 7.83, 8.518], [0.802, 9.751, 7.532], [8.831, 6.931, 11.908], [0.252, 5.694, 9.013], [4.373, 0.968, 5.954], [9.897, 6.681, 8.013], [2.63, 5.498, 6.07], [6.907, 6.052, 10.307], [3.447, 0.871, 8.955], [8.43, 1.799, 12.294], [0.667, 9.809, 10.094], [6.042, 2.541, 11.673], [10.198, 5.268, 16.646], [7.42, 2.819, 6.774], [1.883, 1.278, 8.772], [3.549, 6.195, 14.012], [0.444, 3.66, 5.964], [4.423, 2.023, 8.39], [1.805, 4.212, 6.695], [0.62, 0.262, 8.771], [7.08, 10.121, 12.753], [3.784, 10.035, 8.094], [9.432, 7.019, 6.472], [6.34, 7.835, 6.94], [4.433, 9.652, 12.585], [9.581, 5.247, 10.022], [6.011, 7.359, 9.916], [4.855, 4.15, 13.281], [8.34, 2.939, 5.366], [7.462, 1.465, 7.707], [6.0, 7.84, 13.571], [3.749, 0.533, 10.486], [5.164, 2.57, 13.029], [8.332, 5.676, 10.984], [3.522, 4.995, 12.923], [3.541, 6.37, 7.118], [8.438, 3.956, 7.45], [7.905, 0.141, 10.273], [2.795, 9.296, 5.796], [7.601, 2.905, 11.461], [5.598, 9.187, 6.376], [9.7, 10.085, 12.253], [0.24, 7.899, 5.929], [0.65, 9.635, 11.696], [7.84, 3.206, 22.167], [2.448, 4.591, 16.347], [2.364, 6.71, 20.027], [7.278, 6.523, 15.565], [7.84, 10.207, 22.167], [4.002, 1.452, 22.664], [0.408, 5.51, 12.425], [1.336, 6.701, 23.759], [7.884, 1.454, 24.124], [10.368, 6.703, 22.365], [10.367, 3.203, 22.367], [7.606, 3.19, 19.975], [2.631, 4.952, 24.135], [1.336, 3.201, 23.76], [1.692, 7.176, 15.911], [3.752, 1.471, 20.461], [8.976, 1.475, 20.463], [7.883, 4.953, 24.122], [6.591, 3.2, 23.754], [3.743, 8.389, 20.402], [9.254, 4.952, 22.652], [2.295, 3.183, 20.139], [5.024, 5.0, 18.812], [7.52, 10.094, 20.099], [0.19, 1.451, 24.18], [0.936, 6.759, 18.556], [5.004, 4.939, 16.617], [5.444, 1.45, 24.185], [6.464, 1.361, 19.919], [6.377, 1.337, 16.961], [1.337, 10.2, 23.76], [0.19, 4.953, 24.181], [2.59, 6.705, 22.178], [6.361, 8.444, 20.379], [10.187, 5.091, 18.852], [8.966, 4.923, 20.525], [4.894, 1.538, 18.561], [10.366, 10.201, 22.368], [6.46, 4.884, 20.316], [1.205, 1.471, 20.297], [5.114, 10.201, 22.372], [6.59, 6.7, 23.753], [2.631, 1.455, 24.136], [5.443, 8.45, 24.185], [5.031, 8.374, 18.712], [9.254, 1.452, 22.652], [3.614, 3.27, 18.644], [2.589, 3.206, 22.176], [7.841, 6.705, 22.167], [7.527, 6.679, 20.111], [3.738, 5.041, 20.493], [2.631, 8.454, 24.134], [4.003, 8.451, 22.662], [8.967, 8.498, 20.528], [10.294, 8.446, 18.915], [5.444, 4.951, 24.185], [7.883, 8.453, 24.121], [1.248, 8.473, 20.357], [2.413, 10.208, 20.02], [10.253, 1.386, 18.821], [0.189, 8.45, 24.182], [5.115, 3.201, 22.372], [4.987, 7.894, 16.344], [6.591, 10.2, 23.754], [9.254, 8.451, 22.651], [3.894, 10.219, 18.541], [3.617, 6.674, 18.342], [8.946, 6.713, 18.722], [5.115, 6.7, 22.37], [4.002, 4.951, 22.663], [2.589, 10.207, 22.178], [6.554, 9.647, 18.224], [3.605, 6.319, 16.007], [6.165, 6.675, 18.591], [1.084, 3.058, 18.259], [6.454, 7.841, 15.272], [7.834, 10.542, 16.844], [10.546, 6.926, 15.962], [6.005, 3.182, 16.033], [5.954, 2.131, 14.345], [9.439, 1.354, 16.781], [0.581, 2.889, 11.507], [8.939, 10.183, 18.604], [2.328, 3.964, 13.336], [9.747, 3.245, 16.013], [1.354, 2.262, 15.877], [10.13, 3.312, 14.087], [9.989, 7.079, 14.316], [7.88, 3.644, 15.845], [2.451, 2.993, 16.851], [0.674, 3.81, 12.798], [9.072, 3.303, 18.53], [4.002, 2.171, 16.603], [6.173, 3.352, 18.367], [9.93, 8.245, 16.791], [0.959, 10.2, 18.541], [7.485, 9.211, 15.45], [1.188, 4.904, 20.224]]}, "run_times": ["melt and quench of 2 cells with the learned potential PET-MAD, 64 runs (170 atoms): 2,926 to 6,431 s each on 4 vCPUs (AMD EPYC, Intel Xeon).", "r²SCAN relaxation, 128 runs (170 atoms): 110 to 1,240 s each on 16 vCPUs (AMD EPYC, Intel Xeon).", "HSE06 single point, 3 runs (170 atoms): 637 to 2,384 s each on 16 vCPUs (AMD EPYC, Intel Xeon)."]}